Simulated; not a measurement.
{"formula": "MnB4O7", "space_group": "Cmcm", "property": "relaxed structure and formation energy", "method": {"name": "r²SCAN+U (U = 1.7 eV on Mn)", "program": "dft", "known_error": "On oxides and halides with a U in our tests, it missed measured formation enthalpies by 0.03 eV per atom and volumes by 1% on average. Its competing phases and elements may have used any of our builds. Put on one zero, their energies agreed within 0.13 meV per atom in nine of ten, but about one magnetic run in fifty ended in another state."}, "notes": ["A learned potential took the relaxation's first steps, and DFT finished it. No distortion of lower symmetry was looked for, except any that an order of spins or orbitals brings, so the crystal may be unstable against one.", "The hull is built from a list of measured and predicted phases of these elements, in the same method. Most of those were relaxed by a learned potential and then loosely by DFT, which in a few left the potential's cell as it was.", "The energies of the metals with a U, and of O₂, F₂ and Cl₂, each have a shift that is fitted to measured formation enthalpies.", "A label such as B1 counts that element's sites, in the structure's order.", "The formation energy is relative to Mn's fitted energy, α-rhombohedral B and O₂'s fitted energy.", "A real form can lie above another if it is made at high pressure or temperature. DFT can also misrank two forms, as r²SCAN puts rutile above anatase, and hcp Co above bcc.", "Its gap is called direct or indirect in the zone of the magnetic cell, which is twice as large as the crystal's primitive cell and folds its bands.", "In our tests on oxides of divalent Mn or Ni, the gap in r²SCAN with a U was mostly too narrow, by up to 1.8 eV.", "r²SCAN+U can choose the wrong magnetic order, or give one to a crystal that really has none."], "values": {"formation_energy_eV_per_atom": -2.573, "energy_above_hull_meV_per_atom": 31, "band_gap_eV": 5.37, "gap_is_direct": true, "least_direct_gap_eV": 5.37, "density_g_per_cm3": 3.71, "volume_Å3_per_atom": 7.83, "magnetic_order": "antiferromagnetic", "kind_of_order_is_decided_in_this_method": true, "net_moment_μB_per_formula_unit": 0.0, "dimensions_of_bonding": 3, "is_polar": false, "nearest_neighbours_Å": {"B–O": 1.42, "Mn–O": 2.13}, "neighbours": {"Mn": "5 O at 2.13 Å [MnO₅ square pyramid; 2 more O at 2.72 Å]", "B1": "4 O (2 at 1.43 and 2 at 1.56 Å)", "B2": "4 O (2 at 1.42, 1 at 1.48 and 1 at 1.58 Å)", "O1": "2 B at 1.48 Å (124° apart) and 1 Mn at 2.13 Å", "O2": "3 B (2 at 1.56 and 1 at 1.58 Å)", "O3": "2 B at 1.42 and 1.43 Å (126° apart) and 1 Mn at 2.13 Å"}, "shortest_distances_of_other_pairs_Å": {"Mn–Mn": 3.93}, "lowest_mixture_of_other_formulas": [{"formula": "B2O3", "space_group": "P3_121", "share_of_atoms": 0.521, "formation_energy_eV_per_atom": -2.632, "structure_is_from": "the Materials Project"}, {"formula": "Mn4B6O13", "space_group": "I-43m", "share_of_atoms": 0.479, "formation_energy_eV_per_atom": -2.493, "structure_is_by_analogy": true}], "energy_above_that_mixture_meV_per_atom": -8}, "structure": {"cell": {"a": 10.888, "b": 6.65, "c": 5.191}, "sites": [["Mn", "4c", 0, 0.2223, 0.25], ["B", "8e", 0.293, 0, 0], ["B", "8g", 0.1194, 0.7966, 0.25], ["O", "4c", 0, 0.9015, 0.25], ["O", "8g", 0.2156, 0.9737, 0.25], ["O", "16h", 0.1331, 0.3223, 0.5234]], "relaxed_in": "r²SCAN+U (U = 1.7 eV on Mn)", "before_relaxation": {"source": "a calculated one from the Materials Project", "space_group": "Cmcm", "cell": {"a": 10.979, "b": 6.716, "c": 5.245}, "sites": [["Mn", "4c", 0, 0.2224, 0.25], ["B", "8e", 0.2932, 0, 0], ["B", "8g", 0.1194, 0.7958, 0.25], ["O", "4c", 0, 0.9007, 0.25], ["O", "8g", 0.2158, 0.9729, 0.25], ["O", "16h", 0.133, 0.3228, 0.5243]]}}, "notes_on_the_results": {"notes": ["Through its 5 O, Mn shares corners with 10 B. Through its 4 O, B1 shares corners with 2 Mn and 6 B (B–O–B 113 to 126°). Through its 4 O, B2 shares corners with 3 Mn and 5 B (B–O–B 116 to 126°).", "The crystal lies 31 meV per atom above another structure of this formula, one from the Materials Project in space group Pbca. That structure has a formation energy of −2.604 eV per atom and 10.2 Å³ per atom, and is listed with 96 atoms in its primitive cell. On its own mesh of k-points, that structure's gap is 5.2 eV in r²SCAN+U (a full calculation may find another magnetic order, and a gap that differs by about 1 eV).", "The relaxed crystal is itself among the listed phases, one from the Materials Project, and the Materials Project or the COD lists a sample in its space group.", "Occupations of the d shells' natural orbitals, out of 1 for each spin, with U = 1.7 eV on Mn: Mn, majority 1.00 × 3, 0.99 × 2 and minority 0.08, 0.05, 0.04, 0.03, 0.02."]}, "run_times": {"relaxation_and_ground_state": ["r²SCAN+U single point, 5 runs (24 atoms, spin-polarised): from 11 s to 21 s (both of those: 75 k-points, light settings) on 4 vCPUs (AMD EPYC), summing to 71 s.", "r²SCAN+U single point, 9 runs (spin-polarised): from 7 s (48 atoms, 36 k-points, light settings) to 20 s (48 atoms, 96 k-points) on 16 vCPUs (AMD EPYC), summing to 94 s.", "r²SCAN+U relaxation (24 atoms, 75 k-points, spin-polarised, 7 steps): 12 s on 16 vCPUs (AMD EPYC).", "r²SCAN+U single point with band energies, 2 runs (48 atoms, 96 k-points, spin-polarised): 27 s (bands at 20 k-points) and 49 s (bands at 72 k-points) on 16 vCPUs (AMD EPYC).", "Together these used 53 vCPU-minutes."]}}